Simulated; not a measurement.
{"formula": "Hf8AgZn3", "space_group": "P4/mmm", "property": "orbital make-up of the electronic states", "method": {"name": "r²SCAN, with Löwdin's projections of the states", "program": "our DFT code", "known_error": "In our tests on 61 crystals, our DFT code and VASP agreed within 0.05 eV on a centre and 1 point on a share nine times in ten, but another choice of orbitals often changes a share by 10 to 60% of itself, and typically moves a centre by 0.1 eV, or by 0.3 for an early metal's d and 0.7 for a metal's p."}, "notes": ["Our DFT code projects the states on free atoms' orbitals, made orthogonal by Löwdin's method, and our own script averages over energy, so counts and shares are approximate.", "A shell's centre is the mean energy of the middle 80% of its filled states, over all its element's atoms, and its marks are the means around their 10% and 90% points. Its count includes its share of the bonds, so a formally empty shell has one too.", "In our tests against measurement (in arXiv:1505.05245 and arXiv:2007.11150), r²SCAN put the d states of Zn and Cd 1.6 to 3.2 eV too high.", "Energies are from the Fermi level, and states are counted down to −12 eV, or −17 for Hf 5d and Zn 3d. A shell may have gaps between its marks, so its centre is a mean and needn't be a level. Weight in a distant band can pull a mark far out, and the centre too.", "Densities of states are of both spins, and are converged to about 5%, except beside narrow peaks and in dips. Those at the Fermi level are averaged over about 0.1 eV, so beside a steep edge they take in its tail.", "The rest of the states lies in shells that aren't named, such as most elements' outer s, or in no orbital, as between the atoms. Most metals' empty p shells aren't projected on, so their neighbours' counts and shares take in part of that weight.", "These states are calculated without spin–orbit coupling, which would split Hf 5d."], "values": {"filled_shells": {"Hf 5d": {"electrons_per_atom": 3.2, "centre_eV": -1.83, "lower_mark_eV": -4.5, "upper_mark_eV": -0.6}, "Ag 4d": {"electrons_per_atom": 9.7, "centre_eV": -5.52, "lower_mark_eV": -6.0, "upper_mark_eV": -4.5}, "Zn 3d": {"electrons_per_atom": 9.9, "centre_eV": -7.44, "lower_mark_eV": -7.6, "upper_mark_eV": -7.3}}, "states_at_the_fermi_level_per_eV_per_atom": 0.6, "mean_states_per_eV_per_atom_in_ranges_from_the_fermi_level": {"−1.5 to 0 eV": 0.82, "−0.3 to 0 eV": 0.52, "0 to 0.3 eV": 0.67, "0 to 1.5 eV": 0.66}, "shares_at_the_fermi_level_percent": {"Hf 5d": 73, "Ag 4d": 1, "Zn 3d": 1, "the rest": 26}, "states_at_the_fermi_level_per_eV_per_atom_of_its_element": {"Hf 5d": 0.65, "Ag 4d": 0.048, "Zn 3d": 0.014}}, "structure": {"cell": {"a": 3.227, "c": 22.759}, "sites": [["Hf", "2g", 0, 0, 0.1755], ["Hf", "2g", 0, 0, 0.3313], ["Hf", "2h", 0.5, 0.5, 0.0858], ["Hf", "2h", 0.5, 0.5, 0.4218], ["Ag", "1a", 0, 0, 0], ["Zn", "1b", 0, 0, 0.5], ["Zn", "2h", 0.5, 0.5, 0.2535]], "relaxed_in": "r²SCAN", "starting_structure": "a guess, made by putting other elements into another crystal's structure, and relaxing or resizing it with learned potentials"}, "ground_state": {"method": "r²SCAN", "program": "our DFT code", "energy_above_hull_meV_per_atom": 0, "magnetic_order": "none"}, "notes_on_the_results": {"notes": ["Within 1.5 eV of the Fermi level the density of states, per eV and atom and averaged over about 0.1 eV, is highest (1.44) at −1.00 eV. It stays above half of that from −1.78 to −0.73 eV, which reaches beyond those 1.5 eV. Within 1.5 eV of the Fermi level it is lowest (0.48) at +0.95 eV."]}, "run_times": {"this_property": ["Our DFT code, r²SCAN single point with density of states (12 atoms, 363 k-points, 1,200-point k-mesh for the density of states): 26 s on 16 vCPUs (AMD EPYC)."]}}